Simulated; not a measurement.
{"formula": "TiPN3", "space_group": "C2/c", "property": "band gap under pressure", "method": {"name": "r²SCAN, from cells of slightly less and more volume with the shape and atoms relaxed, at 0 K", "program": "dft", "known_error": "In our tests of r²SCAN on nine mostly stiff crystals without moments, the gap's dE/d ln V was on average 1.0 eV from the measured one and its dE/dP 7 meV per GPa, though a soft crystal's error per GPa can be many times that."}, "caution": "Some of these results are doubtful; see the notes after them.", "structure": {"cell": {"a": 9.349, "b": 8.65, "c": 4.965, "beta": 101.72}, "sites": [["Ti", "4e", 0, 0.104, 0.25], ["Ti", "4e", 0, 0.7156, 0.25], ["P", "8f", 0.2004, 0.413, 0.2936], ["N", "8f", 0.12, 0.0953, 0.6386], ["N", "8f", 0.1197, 0.2656, 0.1309], ["N", "8f", 0.1455, 0.4355, 0.5913]], "relaxed_in": "r²SCAN", "starting_structure": "a calculated one from the Materials Project"}, "values": {"gap_slope_with_pressure_meV_per_GPa": 4.9, "gap_slope_with_log_volume_eV": -1.13, "least_direct_gap_slope_with_log_volume_eV": null, "hydrostatic_bulk_modulus_GPa": 231}, "ground_state": {"method": "r²SCAN", "program": "dft", "energy_above_hull_meV_per_atom": 76, "band_gap_eV": 0.86, "magnetic_order": "none"}, "notes_on_the_results": {"notes": ["With 2% less and more volume (steps of 0.02 in ln V), and the shape and atoms relaxed, the pressure changes by +4.84 and −4.38 GPa, which is a bulk modulus of 231 GPa. Each 1% of volume changes a by 0.30%, b by 0.43% and c by 0.28%, and the angles too.", "The r²SCAN gap changes by +25 meV when squeezed and by −21 meV when stretched, so dE/d ln V is −1.13 eV and dE/dP is 4.9 meV per GPa.", "The least direct gap changes by +21 meV when squeezed and by −12 meV when stretched. Those make no single slope. The squeezed side alone gives a dE/d ln V of −1.03 eV and the stretched side −0.58, and neither counts as a result.", "The remaining notes are on the crystal's structure and ground state.", "Started from a learned potential's guess instead, DFT relaxes the crystal into another form, with space group C2/c and 10.47 Å³ per atom, which is 76 meV per atom lower.", "The crystal lies 76 meV per atom above another structure of this formula, one from our own calculations in space group C2/c too but with its atoms arranged differently.", "At its size, the gap in r²SCAN is typically 20 to 40% too narrow, by our tests, and can be under half the real one."]}, "run_times": {"this_property": ["r²SCAN relaxation in a fixed cell, 9 runs (20 atoms, 216 k-points): from 12 s (2 steps) to 24 s (6 steps) on 16 vCPUs (AMD EPYC), summing to 3.1 min.", "r²SCAN single point with band energies, 3 runs (20 atoms, 120 k-points): from 8 s to 9 s (both of those: bands at 59 k-points) on 16 vCPUs (AMD EPYC), summing to 26 s.", "Together these used 57 vCPU-minutes."]}}